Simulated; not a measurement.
{"formula": "Cr3Ir", "space_group": "Pm-3n", "property": "magnetic order and moments", "units": {"net spin moment": "μB per formula unit", "spin moment of Cr": "μB"}, "notes": ["An atom's calculated moment is the spin within a sphere whose radius is about 0.4 of its shortest bond. That isn't what is measured: in an ionic crystal it leaves out part of the ion's spin, a tenth in one test. So no difference from a measured moment is worked out.", "The measured volume is a single paper's, mostly at room temperature, and other papers' can differ from it by 1 or 2%.", "A hybrid's magnetic order is among a few collinear orders from r²SCAN's search.", "A ground state's net spin moment is of the spins alone.", "A ground state's spin moment of Cr is of the spin within an atomic sphere.", "A ground state's magnetic order is among collinear orders.", "The starting structure is a measured one from the Crystallography Open Database, with 8 atoms in the primitive cell.", "Each ground state has the lowest of a few collinear magnetic orders, which needn't be the real crystal's.", "A method without structure_from relaxed the crystal itself. Its time sums all of its runs on this crystal, with any search of magnetic orders. A method with structure_from starts from that ground state, whose runs its time leaves out, and so does one with relaxed_again_from, which then relaxes the crystal by its own method. Runs on elements and free atoms, which many crystals share, are mostly left out too. Machines differ, so like runs' times can differ severalfold. K-points are counted before symmetry."], "calculated": {"the local density approximation": [{"method": "LDA", "program": "our DFT code", "values": {"magnetic order": "none", "net spin moment": 0.0, "spin moment of Cr": 0.0}, "volume_above_measured_percent": -8.0, "vCPU_hours": 0.49, "longest_run": "Our DFT code, LDA single point (16 atoms, 250 k-points, spin-polarised, light settings): 48 s on 4 vCPUs (AMD EPYC)"}], "GGAs": [{"method": "AM05", "program": "VASP 6.6.1", "values": {"magnetic order": "none", "net spin moment": 0.0, "spin moment of Cr": 0.0}, "volume_above_measured_percent": -6.4}, {"method": "BLYP", "program": "our DFT code", "qualified_as": {"net spin moment": "in its own antiferromagnetic order"}, "values": {"magnetic order": "antiferromagnetic", "net spin moment": 0.0, "spin moment of Cr": 1.25}, "volume_above_measured_percent": 3.6, "vCPU_hours": 1.1, "longest_run": "Our DFT code, BLYP single point (16 atoms, 250 k-points, spin-polarised, light settings): 74 s on 4 vCPUs (AMD EPYC)"}, {"method": "PBE", "program": "our DFT code", "qualified_as": {"net spin moment": "in its own antiferromagnetic order"}, "values": {"magnetic order": "antiferromagnetic", "net spin moment": 0.0, "spin moment of Cr": 1.04}, "volume_above_measured_percent": -1.0, "vCPU_hours": 0.88, "longest_run": "Our DFT code, PBE single point (16 atoms, 250 k-points, spin-polarised, light settings): 93 s on 4 vCPUs (Intel Xeon)"}, {"method": "PBEsol", "program": "our DFT code", "values": {"magnetic order": "none", "net spin moment": 0.0, "spin moment of Cr": 0.0}, "volume_above_measured_percent": -5.8, "vCPU_hours": 0.79, "longest_run": "Our DFT code, PBEsol single point (16 atoms, 250 k-points, spin-polarised, light settings): 74 s on 4 vCPUs (Intel Xeon)"}, {"method": "revPBE", "program": "our DFT code", "qualified_as": {"net spin moment": "in its own antiferromagnetic order"}, "values": {"magnetic order": "antiferromagnetic", "net spin moment": 0.0, "spin moment of Cr": 1.23}, "volume_above_measured_percent": 1.0, "vCPU_hours": 0.85, "longest_run": "Our DFT code, revPBE single point (16 atoms, 250 k-points, spin-polarised, light settings): 79 s on 4 vCPUs (AMD EPYC)"}, {"method": "RPBE", "program": "our DFT code", "qualified_as": {"net spin moment": "in its own antiferromagnetic order"}, "values": {"magnetic order": "antiferromagnetic", "net spin moment": 0.0, "spin moment of Cr": 1.29}, "volume_above_measured_percent": 1.8, "vCPU_hours": 0.88, "longest_run": "Our DFT code, RPBE single point (16 atoms, 250 k-points, spin-polarised, light settings): 74 s on 4 vCPUs (AMD EPYC)"}], "GGAs with dispersion forces": [{"method": "BEEF-vdW", "program": "VASP 6.6.1", "qualified_as": {"net spin moment": "in its own antiferromagnetic order"}, "values": {"magnetic order": "antiferromagnetic", "net spin moment": 0.0, "spin moment of Cr": 1.34}, "volume_above_measured_percent": 0.8}, {"method": "optB86b-vdW", "program": "VASP 6.6.1", "qualified_as": {"net spin moment": "in its own antiferromagnetic order"}, "values": {"magnetic order": "antiferromagnetic", "net spin moment": 0.0, "spin moment of Cr": 0.86}, "volume_above_measured_percent": -3.3}, {"method": "optB88-vdW", "program": "VASP 6.6.1", "qualified_as": {"net spin moment": "in its own antiferromagnetic order"}, "values": {"magnetic order": "antiferromagnetic", "net spin moment": 0.0, "spin moment of Cr": 1.04}, "volume_above_measured_percent": -1.3}, {"method": "PBE+D3", "program": "our DFT code", "qualified_as": {"net spin moment": "in its own antiferromagnetic order"}, "values": {"magnetic order": "antiferromagnetic", "net spin moment": 0.0, "spin moment of Cr": 0.85}, "volume_above_measured_percent": -4.0, "vCPU_hours": 1.0, "longest_run": "Our DFT code, PBE+D3 single point (16 atoms, 250 k-points, spin-polarised, light settings): 91 s on 4 vCPUs (Intel Xeon)"}, {"method": "rev-vdW-DF2", "program": "VASP 6.6.1", "qualified_as": {"net spin moment": "in its own antiferromagnetic order"}, "values": {"magnetic order": "antiferromagnetic", "net spin moment": 0.0, "spin moment of Cr": 0.82}, "volume_above_measured_percent": -3.2}, {"method": "revPBE+D3", "program": "our DFT code", "qualified_as": {"net spin moment": "in its own antiferromagnetic order"}, "values": {"magnetic order": "antiferromagnetic", "net spin moment": 0.0, "spin moment of Cr": 0.88}, "volume_above_measured_percent": -5.0, "vCPU_hours": 1.1, "longest_run": "Our DFT code, revPBE+D3 single point (16 atoms, 250 k-points, spin-polarised, light settings): 1.7 min on 4 vCPUs (AMD EPYC)"}, {"method": "rVV10", "program": "VASP 6.6.1", "qualified_as": {"net spin moment": "in its own antiferromagnetic order"}, "values": {"magnetic order": "antiferromagnetic", "net spin moment": 0.0, "spin moment of Cr": 0.91}, "volume_above_measured_percent": 0.6}, {"method": "vdW-DF-cx", "program": "VASP 6.6.1", "qualified_as": {"magnetic order": "undecided", "net spin moment": "in its own antiferromagnetic order"}, "values": {"magnetic order": "antiferromagnetic", "net spin moment": 0.0, "spin moment of Cr": 0.69}, "volume_above_measured_percent": -4.7}, {"method": "vdW-DF2", "program": "VASP 6.6.1", "qualified_as": {"net spin moment": "in its own antiferromagnetic order"}, "values": {"magnetic order": "antiferromagnetic", "net spin moment": 0.0, "spin moment of Cr": 1.26}, "volume_above_measured_percent": 6.2}, {"method": "vdW-DF3-opt2", "program": "VASP 6.6.1", "qualified_as": {"magnetic order": "undecided", "net spin moment": "in its own antiferromagnetic order"}, "values": {"magnetic order": "antiferromagnetic", "net spin moment": 0.0, "spin moment of Cr": 0.76}, "volume_above_measured_percent": -3.6}], "meta-GGAs": [{"method": "LAK", "program": "VASP 6.6.1", "qualified_as": {"net spin moment": "in its own antiferromagnetic order"}, "values": {"magnetic order": "antiferromagnetic", "net spin moment": 0.0, "spin moment of Cr": 2.47}, "volume_above_measured_percent": 8.3}, {"method": "MS2", "program": "VASP 6.6.1", "qualified_as": {"net spin moment": "in its own antiferromagnetic order"}, "notes": ["In our tests on magnetic metals, MS2's runs in VASP on one structure settled in states up to 0.17 eV per atom apart."], "values": {"magnetic order": "antiferromagnetic", "net spin moment": 0.0, "spin moment of Cr": 1.4}, "volume_above_measured_percent": -1.2}, {"method": "OFR2", "program": "VASP 6.6.1", "qualified_as": {"net spin moment": "in its own antiferromagnetic order"}, "values": {"magnetic order": "antiferromagnetic", "net spin moment": 0.0, "spin moment of Cr": 1.32}, "volume_above_measured_percent": -2.5}, {"method": "r²SCAN", "program": "our DFT code", "qualified_as": {"net spin moment": "in its own antiferromagnetic order"}, "notes": ["In our tests r²SCAN made most magnetic metals' net moments too large, a few by over half. A weak moment can be several times too large, and even a large one may not be real."], "values": {"magnetic order": "antiferromagnetic", "net spin moment": 0.0, "spin moment of Cr": 2.04}, "volume_above_measured_percent": 2.0, "vCPU_hours": 2.0, "longest_run": "Our DFT code, r²SCAN single point (8 atoms, 500 k-points, spin-polarised, light settings): 67 s on 4 vCPUs (Intel Xeon)"}, {"method": "r²SCAN", "program": "VASP 6.6.1", "qualified_as": {"net spin moment": "in its own antiferromagnetic order"}, "notes": ["In our tests r²SCAN made most magnetic metals' net moments too large, a few by over half. A weak moment can be several times too large, and even a large one may not be real."], "values": {"magnetic order": "antiferromagnetic", "net spin moment": 0.0, "spin moment of Cr": 2.02}, "volume_above_measured_percent": 1.9}, {"method": "r²SCAN+D3", "program": "our DFT code", "qualified_as": {"net spin moment": "in its own antiferromagnetic order"}, "notes": ["In our tests, without D3, r²SCAN made most magnetic metals' net moments too large, a few by over half. A weak moment can be several times too large, and even a large one may not be real."], "values": {"magnetic order": "antiferromagnetic", "net spin moment": 0.0, "spin moment of Cr": 1.95}, "volume_above_measured_percent": 0.2, "vCPU_hours": 1.6, "longest_run": "Our DFT code, r²SCAN+D3 single point (16 atoms, 250 k-points, spin-polarised, light settings): 80 s on 4 vCPUs (AMD EPYC)"}, {"method": "r²SCAN+D4", "program": "our DFT code", "qualified_as": {"net spin moment": "in its own antiferromagnetic order"}, "notes": ["In our tests, without D4, r²SCAN made most magnetic metals' net moments too large, a few by over half. A weak moment can be several times too large, and even a large one may not be real."], "values": {"magnetic order": "antiferromagnetic", "net spin moment": 0.0, "spin moment of Cr": 1.97}, "volume_above_measured_percent": 0.8, "vCPU_hours": 1.7, "longest_run": "Our DFT code, r²SCAN+D4 single point (16 atoms, 250 k-points, spin-polarised, light settings): 96 s on 4 vCPUs (AMD EPYC)"}, {"method": "r²SCAN+rVV10", "program": "our DFT code", "qualified_as": {"net spin moment": "in its own antiferromagnetic order"}, "notes": ["In our tests, without rVV10, r²SCAN made most magnetic metals' net moments too large, a few by over half. A weak moment can be several times too large, and even a large one may not be real."], "values": {"magnetic order": "antiferromagnetic", "net spin moment": 0.0, "spin moment of Cr": 1.96}, "volume_above_measured_percent": 0.7, "vCPU_hours": 1.8, "longest_run": "Our DFT code, r²SCAN+rVV10 single point (8 atoms, 500 k-points, spin-polarised, light settings): 43 s on 4 vCPUs (AMD EPYC)"}, {"method": "SCAN", "program": "VASP 6.6.1", "qualified_as": {"net spin moment": "in its own antiferromagnetic order"}, "values": {"magnetic order": "antiferromagnetic", "net spin moment": 0.0, "spin moment of Cr": 1.76}, "volume_above_measured_percent": -1.2}], "hybrid functionals": [{"method": "B3LYP", "program": "our DFT code", "qualified_as": {"magnetic order": "its energy against the other sort of order wasn't established"}, "values": {"magnetic order": "ferrimagnetic", "net spin moment": 0.11, "spin moment of Cr": 3.04}, "volume_above_measured_percent": 14.5, "vCPU_hours": 9.4, "longest_run": "Our DFT code, B3LYP relaxation (8 atoms, 128 k-points, spin-polarised, 6 steps): 11 min on 16 vCPUs (AMD EPYC)"}, {"method": "HSE06", "program": "our DFT code", "qualified_as": {"magnetic order": "its energy against the other sort of order wasn't established", "net spin moment": "in its own antiferromagnetic order"}, "values": {"magnetic order": "antiferromagnetic", "net spin moment": 0.0, "spin moment of Cr": 3.1}, "volume_above_measured_percent": 12.1, "vCPU_hours": 6.0, "longest_run": "Our DFT code, HSE06 relaxation (8 atoms, 128 k-points, spin-polarised, 5 steps): 4.4 min on 16 vCPUs (AMD EPYC)"}, {"method": "HSE06+D3", "program": "our DFT code", "qualified_as": {"magnetic order": "its energy against the other sort of order wasn't established", "net spin moment": "in its own antiferromagnetic order"}, "values": {"magnetic order": "antiferromagnetic", "net spin moment": 0.0, "spin moment of Cr": 2.91}, "volume_above_measured_percent": 5.8, "vCPU_hours": 5.8, "longest_run": "Our DFT code, HSE06+D3 relaxation (8 atoms, 128 k-points, spin-polarised, 5 steps): 5.4 min on 16 vCPUs (AMD EPYC)"}, {"method": "HSEsol", "program": "our DFT code", "qualified_as": {"magnetic order": "its energy against the other sort of order wasn't established", "net spin moment": "in its own antiferromagnetic order"}, "values": {"magnetic order": "antiferromagnetic", "net spin moment": 0.0, "spin moment of Cr": 2.9}, "volume_above_measured_percent": 6.7, "vCPU_hours": 8.3, "longest_run": "Our DFT code, HSEsol relaxation (8 atoms, 128 k-points, spin-polarised, 5 steps): 4.6 min on 16 vCPUs (AMD EPYC)"}, {"method": "PBE0", "program": "our DFT code", "qualified_as": {"magnetic order": "its energy against the other sort of order wasn't established"}, "values": {"magnetic order": "ferrimagnetic", "net spin moment": 0.15, "spin moment of Cr": 3.09}, "volume_above_measured_percent": 11.7, "vCPU_hours": 9.8, "longest_run": "Our DFT code, PBE0 relaxation (8 atoms, 128 k-points, spin-polarised, 6 steps): 9.0 min on 16 vCPUs (AMD EPYC)"}, {"method": "r²SCAN0", "program": "our DFT code", "qualified_as": {"magnetic order": "its energy against the other sort of order wasn't established", "net spin moment": "in its own antiferromagnetic order"}, "values": {"magnetic order": "antiferromagnetic", "net spin moment": 0.0, "spin moment of Cr": 3.3}, "volume_above_measured_percent": 14.7, "vCPU_hours": 14, "longest_run": "Our DFT code, r²SCAN0 relaxation (8 atoms, 128 k-points, spin-polarised, 6 steps): 9.5 min on 16 vCPUs (AMD EPYC)"}, {"method": "r²SCANh", "program": "our DFT code", "qualified_as": {"magnetic order": "its energy against the other sort of order wasn't established"}, "values": {"magnetic order": "ferrimagnetic", "net spin moment": 0.27, "spin moment of Cr": 2.86}, "volume_above_measured_percent": 8.2, "vCPU_hours": 7.9, "longest_run": "Our DFT code, r²SCANh relaxation (8 atoms, 128 k-points, spin-polarised, 5 steps): 8.6 min on 16 vCPUs (Intel Xeon)", "notes_on_the_results": {"notes": ["Its ground state is ferrimagnetic by opposed spins, unequal in size or number, on sites that are all alike in the starting structure."]}}]}, "without_a_value": [{"methods": ["PBE+U in our DFT code"], "why": "Our set-up doesn't run it: PBE+U's Hubbard U and elements' energies were fitted to oxides, and don't hold in an alloy."}, {"methods": ["revTPSS in VASP"], "why": "It gave no result. The electrons did not reach self-consistency."}]}